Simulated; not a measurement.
{"material": "A free film of tetragonal (P4₂/nmc) HfO2 with (101) faces, 2 layers of cations thick, at its crystal's own lattice, with 4 × (H2O taken up) on each face of the cell", "series": ["A free film of tetragonal (P4₂/nmc) HfO2 with (101) faces, 2 layers of cations thick, at its crystal's own lattice, with both faces ended alike. What changes is the ending.", "A free film of tetragonal (P4₂/nmc) HfO2 with (101) faces, at its crystal's own lattice, with 4 × (H2O taken up) on each face of the cell. What changes is the thickness.", "A free film of HfO2 with faces that come from the fluorite cube's {111}, 2 layers of cations thick, at its crystal's own lattice, with 4 × (H2O taken up) on each face of the cell. What changes is the phase and its face.", "A free film of a compound in the phase tetragonal (P4₂/nmc) with (101) faces, 2 layers of cations thick, at its crystal's own lattice, with 4 × (H2O taken up) on each face of the cell. What changes is the compound."], "method": "Plane-wave PAW DFT in VASP 6.6.1, with static nuclei and a 600 eV cutoff, on a neutral periodic film of Hf8O24H16 with 14 Å of vacuum and a dipole correction. It was cut from the crystal's r²SCAN+rVV10 structure (indexed on a cell of 3.565, 3.565 and 5.157 Å at 90.0°, 90.0° and 90.0°), with a face of 7.131 × 7.212 Å at 60.4°. Energies are on a 1×2 k-mesh that is shifted off Γ. Levels are on a 2×2 one with Γ, which can miss a band's edge, and so are HSE06's energies, as differences from r²SCAN+rVV10's. One-shot HSE06 is HSE06's energy and levels on r²SCAN+rVV10's orbitals, without self-consistency. There is no vibrational energy, substrate or electrode. The learned potential PET-MAD, with an electrostatic term of ours, relaxed 733 arrangements of a face on 1 cut of the crystal, with the inside held, and then 96 whole films. It also relaxed 11 starts made from the forms that like films take at another thickness or strain, in a smaller cell or in a like compound. With steps from PET-MAD, r²SCAN+rVV10 relaxed 4 structures, and this is the lowest that keeps the phase. The others ended -0.27, +1.09 and +1.11 eV from it. One that only DFT keeps may have little or no barrier against leaving its phase. No larger cell was searched, and no other phase unless this film or a like one fell into it. Every atom was free, with no symmetry. The other functionals' values are single points on that structure and on its crystal's. By our own marks, a film keeps its phase if at most a twentieth of its middle layers' bonds break, as few are new, and as vectors they lie within 0.3 Å of the crystal's on average, and keep 40% of the differences between their lengths. A bond that moves by over 1.2 Å counts as broken.", "known_errors": ["r²SCAN+rVV10's adsorption energies of water, with no vibrations, against 10 heats measured on oxides' powders: 39% off on average (our mark is 25%), and 10 are too large in size; the changes between them are 59% off (mark 50%), and 26 of 33 go the right way. This missed our marks.", "r²SCAN+rVV10's adsorption energies of water and ammonia, with no vibrations, against 6 from thermal desorption off single faces of TiO2 and MgO: 24% off on average (our mark is 25%), and 5 are too large in size; the changes between them are 40% off (mark 50%), and 6 of 6 go the right way. This met our marks.", "r²SCAN+rVV10's surface energies with water, against 7 measured on powders: 62% off on average (our mark is 25%), and 0 are too large in size; the changes between them are 92% off (mark 50%), and 13 of 17 go the right way. This missed our marks.", "The crystals' ionisation energies in HSE06, one-shot or self-consistent, against 9 from photoemission on oxides and GaN: 7% off on average (our mark is 10%), and 3 are too large in size; the changes between them are 71% off (mark 50%), and 24 of 27 go the right way. This missed our marks.", "A search with twice the effort, from another seed, found a lower form, by over 0.02 J/m², in 3 of 34 films with an ending or moved ions that keep their phase. The largest gain was 0.09 J/m², or 8% of their mean surface energy.", "The records give the forms so found, but a film with no such start may have missed as much.", "With hydrogen on the faces, the levels depend on which of several nearly tied arrangements is lowest. In 33 of our first 94 watered films with several forms, those within 0.1 eV of each other differed by over 0.5 eV in the vacuum's step, and by up to 1.9 eV, or 30% of an ionisation energy.", "In PBEsol, Quantum ESPRESSO's energies for each area differ from VASP's by 1.1% on average, in 82 of our bare films.", "On average over the 348 of our bare HfO2 films that had both, one-shot HSE06 differs from self-consistent HSE06 by 0.3% in the energy for each area, +0.05 eV (+0.6%) in the ionisation energy and +0.13 eV (+2.5%) in the gap.", "Another code, our DFT code, with its own PAW files, puts the polar, antipolar and tetragonal crystals' r²SCAN+rVV10 energies over the monoclinic's within 2.1 meV per cation of VASP's, and within 3.5%."], "doubts": ["Some of these results are doubtful; see the notes after them."], "thickness_at_the_crystal's_density_nm": 0.59, "r²SCAN+rVV10_phase": "Of the 32 bonds that its middle has as cut, it has broken 0, and it has made 0 new. As vectors they lie 0.20 Å from the crystal's, and have 145% of the differences between their lengths. The coordination there is 5.9. So it keeps its phase. It is only metastable, as another film that was found lies 0.27 eV a cell (34 meV per cation) lower in r²SCAN+rVV10, at the same lattice. Of the 32 bonds that that one's middle has as cut, it has broken 6, and it has made 0 new. As vectors they lie 0.48 Å from the crystal's, and have 167% of the differences between their lengths. The coordination there is 6.0. So it has left its phase, as it was cut.", "energies": {"about": "The film's energy over that of its crystal and the gases, for the area of its two faces, so it's their mean. The cell takes up 8 H2O, as free molecules at 0 K.", "surface_energy_J_per_m2": {"r²SCAN+rVV10": -0.32, "r²SCAN": -0.352, "PBEsol": -0.37, "LDA": -0.684, "one-shot HSE06": -0.211, "HSE06": -0.217}, "the_compound's_usual_phase": "monoclinic (P2₁/c)", "the_film's_energy_over_that_phase's_crystal_and_the_gases_meV_per_cation": {"r²SCAN+rVV10": -95.4, "r²SCAN": -97.7, "PBEsol": -123.2, "LDA": -362.3, "one-shot HSE06": 8.0, "HSE06": 3.1}, "its_own_crystal's_part_of_that_meV_per_cation": {"r²SCAN+rVV10": 127.8, "r²SCAN": 147.5, "PBEsol": 134.8, "LDA": 114.6, "one-shot HSE06": 155.5, "HSE06": 154.7}, "coverage": "8.95 × (H2O taken up) per nm²", "energy_of_the_change_from_the_bare_film_eV": {"for": "each (H2O taken up)", "r²SCAN+rVV10": -1.254, "r²SCAN": -1.116, "PBEsol": -1.08, "LDA": -1.463, "one-shot HSE06": -0.943, "HSE06": -0.945, "methods_agree_on_the_sign": "yes"}}, "r²SCAN+rVV10_stress": {"about": "The film's stress beyond its crystal's, as the mean of its two faces. It's positive where a face would shrink, and x is along the cell's first axis.", "surface_stress_N_per_m": {"xx": -1.16, "yy": 1.52, "xy": -0.01}}, "levels_eV": {"the_top's_vacuum_over_the_bottom's": {"r²SCAN+rVV10": 0.0, "r²SCAN": 0.0, "PBEsol": 0.0, "LDA": 0.0, "HSE06": 0.0}, "about_the_edges": "Against the vacuum beside each face. The film's own edges are its last filled and first empty levels, wherever in the film they lie. The crystal's edges are those of the bulk, placed by the mean potential at the middle layers' cations, so they leave out surface states and confinement.", "the_film's_own_edges": {"r²SCAN+rVV10": {"top": {"ionisation_energy": 5.95, "electron_affinity": 1.04}, "bottom": {"ionisation_energy": 5.95, "electron_affinity": 1.04}, "gap": 4.91}, "one-shot HSE06": {"top": {"ionisation_energy": 6.68, "electron_affinity": 0.99}, "bottom": {"ionisation_energy": 6.68, "electron_affinity": 0.99}, "gap": 5.69}, "HSE06": {"top": {"ionisation_energy": 6.66, "electron_affinity": 1.02}, "bottom": {"ionisation_energy": 6.66, "electron_affinity": 1.02}, "gap": 5.64}}, "the_crystal's_edges": {"r²SCAN+rVV10": {"top": {"ionisation_energy": 5.88, "electron_affinity": 0.71}, "bottom": {"ionisation_energy": 5.88, "electron_affinity": 0.7}, "gap": 5.18}, "one-shot HSE06": {"top": {"ionisation_energy": 6.59, "electron_affinity": 0.24}, "bottom": {"ionisation_energy": 6.59, "electron_affinity": 0.24}, "gap": 6.35}, "HSE06": {"top": {"ionisation_energy": 6.6, "electron_affinity": 0.35}, "bottom": {"ionisation_energy": 6.6, "electron_affinity": 0.35}, "gap": 6.25}}, "change_in_the_crystal's_ionisation_energy_from_the_bare_film_as_the_faces'_mean": {"r²SCAN+rVV10": -1.85, "one-shot HSE06": -1.85, "HSE06": -1.81, "methods_agree_on_the_sign": "yes"}}, "r²SCAN+rVV10_structure": {"about": "Coordinations are Hoppe's effective ones, with their weighted bond lengths. An anion's charge is Bader's, with its hydrogens'. A face's anions are those down to 1.2 Å under its outer layer of cations.", "space_group_within_0.05_A": "P2_1/m", "its_cut_leaves_two_like_faces": true, "the_crystal": {"coordination": 6.8, "bond_A": 2.143, "bader_charge_e": 2.68, "anions": ["8 O on 4 cations at 2.21 Å, -1.34 e"]}, "layers_of_cations_from_the_top": {"coordination": [5.9, 5.9], "bond_A": [2.109, 2.11], "bader_charge_e": [2.67, 2.67]}, "spacings_between_them_A": [3.047], "their_changes_from_the_crystal's_percent": [3.9], "each_face's_anions_and_any_foreign_ones_inside": {"top": ["4 O on 3 cations at 2.10 Å, -1.29 e", "2 O on 4 cations at 2.24 Å, -1.34 e", "2 OH on 1 cation at 2.09 Å, -0.69 e", "2 OH on 3 cations at 2.36 Å, -0.71 e", "2 OH2 on 1 cation at 2.47 Å, -0.02 e"], "bottom": ["4 O on 3 cations at 2.10 Å, -1.29 e", "2 O on 4 cations at 2.24 Å, -1.34 e", "2 OH on 1 cation at 2.09 Å, -0.69 e", "2 OH on 3 cations at 2.36 Å, -0.71 e", "2 OH2 on 1 cation at 2.47 Å, -0.02 e"]}, "cell_A": [[7.131, 0.0, 0.0], [3.565, 6.269, 0.0], [0.0, 0.0, 22.8]], "fractional_positions": {"H": "0.7817 0.4375 0.6922; 0.2818 0.4377 0.6917; 0.8034 0.1047 0.6708; 0.0922 0.1054 0.6707; 0.3035 0.1055 0.6706; 0.5914 0.1060 0.6706; 0.9216 0.6574 0.6517; 0.4217 0.6573 0.6517; 0.5192 0.9620 0.3483; 0.0194 0.9615 0.3481; 0.6376 0.5134 0.3292; 0.8489 0.5136 0.3292; 0.3490 0.5138 0.3292; 0.1374 0.5144 0.3291; 0.6589 0.1816 0.3080; 0.1593 0.1815 0.3078", "O": "0.7470 0.0055 0.6662; 0.2478 0.0056 0.6662; 0.8360 0.3285 0.6627; 0.3362 0.3285 0.6622; 0.9382 0.6236 0.6105; 0.4387 0.6236 0.6105; 0.9767 0.0468 0.5802; 0.4769 0.0469 0.5798; 0.1068 0.2860 0.5428; 0.6075 0.2862 0.5425; 0.1582 0.6838 0.5278; 0.6587 0.6832 0.5278; 0.2820 0.9357 0.4721; 0.7828 0.9355 0.4721; 0.3336 0.3327 0.4575; 0.8337 0.3332 0.4570; 0.4638 0.5722 0.4199; 0.9643 0.5723 0.4198; 0.5024 0.9954 0.3895; 0.0025 0.9955 0.3893; 0.6045 0.2906 0.3375; 0.1052 0.2905 0.3373; 0.6933 0.6133 0.3337; 0.1934 0.6139 0.3336", "Hf": "0.8034 0.3935 0.5730; 0.3037 0.3931 0.5725; 0.7915 0.9177 0.5608; 0.2911 0.9181 0.5608; 0.6499 0.7006 0.4391; 0.1493 0.7016 0.4391; 0.6372 0.2258 0.4272; 0.1375 0.2257 0.4270"}}, "notes_on_the_results": {"doubts": ["No barrier towards the lower film was calculated, so this one may only rest on a shoulder on the way there."]}, "run_times": ["a crystal's r²SCAN+rVV10 relaxation in VASP, with steps from PET-MAD, 6 runs (12 atoms): 264 to 519 s each on 8 vCPUs (AMD EPYC).", "a search of the faces with the learned potential PET-MAD, 5 runs (24 to 48 atoms): 119 to 812 s each on 16 vCPUs (AMD EPYC, Intel Xeon).", "a film's r²SCAN+rVV10 relaxation in VASP, with steps from PET-MAD, 2 runs (24 atoms): 455 to 689 s each on 8 vCPUs (AMD EPYC, Intel Xeon).", "a film's r²SCAN+rVV10 relaxation in VASP, with steps from PET-MAD, 4 runs (48 atoms): 338 to 594 s each on 16 vCPUs (AMD EPYC).", "relaxations with the learned potential PET-MAD, 5 runs (24 to 48 atoms): 38 to 91 s each on 8 vCPUs (AMD EPYC, Intel Xeon).", "a film's single points in VASP, in r²SCAN+rVV10, r²SCAN, PBEsol and the LDA, with Bader's charges by critic2 (48 atoms): 536 s on 16 vCPUs (AMD EPYC).", "a film's one-shot HSE06 single point in VASP, after one in r²SCAN+rVV10, 2 runs (24 to 48 atoms): 554 to 765 s each on 16 vCPUs (AMD EPYC, Intel Xeon).", "a film's HSE06 single point in VASP, after one in r²SCAN+rVV10 (48 atoms): 2,262 s on 32 vCPUs (AMD EPYC).", "a crystal's single points in VASP, in r²SCAN+rVV10, r²SCAN, PBEsol and the LDA, with Bader's charges by critic2, 2 runs (12 atoms): 244 to 288 s each on 8 vCPUs (AMD EPYC).", "a crystal's one-shot HSE06 single point in VASP, after one in r²SCAN+rVV10, 3 runs (12 atoms): 135 to 234 s each on 8 vCPUs (AMD EPYC).", "a crystal's HSE06 single point in VASP, after one in r²SCAN+rVV10, 3 runs (12 atoms): 583 to 1,363 s each on 32 vCPUs (AMD EPYC).", "a crystal's r²SCAN+rVV10 relaxation in VASP, with steps from PET-MAD, 3 runs (12 to 24 atoms): 415 to 482 s each on 16 vCPUs (AMD EPYC).", "a crystal's single points in VASP, in r²SCAN+rVV10, r²SCAN, PBEsol and the LDA, with Bader's charges by critic2 (12 atoms): 176 s on 16 vCPUs (AMD EPYC).", "a film's single points in VASP, in r²SCAN+rVV10, r²SCAN, PBEsol and the LDA, with Bader's charges by critic2 (24 atoms): 409 s on 8 vCPUs (AMD EPYC).", "a film's HSE06 single point in VASP, after one in r²SCAN+rVV10 (24 atoms): 2,388 s on 16 vCPUs (Intel Xeon).", "a molecule's r²SCAN+rVV10 relaxation in VASP, and its single points in the other functionals (3 atoms): 457 s on 16 vCPUs (AMD EPYC)."]}